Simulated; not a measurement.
{"fragment": "SiH3", "formula": "SiH3", "covered_by": "O*, 24 in the cell, or 17.7 a nm²", "face": "Mo₃Si(110)", "about": "Part of a network of reactions for the thermal atomic layer deposition of Mo3Si on itself. The slab was cut from the crystal at rev-vdW-DF2's lattice (a = 4.891 Å), and is 6.7 Å thick, with its lowest 44% of atoms held and Si outermost. In rev-vdW-DF2 it had the lowest surface energy of 15 endings of 5 low-index faces that aren't polar, each in its smallest cell, at chemical potentials midway between those of the film's equilibria with its two neighbouring solids. In rev-vdW-DF2's tests of this slab with Cl, CO and an adatom, a finer k-mesh than the energies' moved an energy of adsorption by up to 0.008 eV (0.5%), a wider cell (where the site was the same) by 0.005 eV (0.3%), and more held layers by 0.05 eV (3.1%), where the percentages are of those energies' mean size.", "method": "Plane-wave PAW DFT in our DFT code. rev-vdW-DF2 made the structures and vibrations, from starts that learned potentials proposed, and r²SCAN+rVV10, optB88-vdW and RPBE are single points on those structures. optB88-vdW is close kin to rev-vdW-DF2, so their agreement shows little. RPBE has no dispersion, so it binds large fragments too weakly, to the slab and to each other. A star marks what is adsorbed. Energies are electronic, with no zero-point energy unless they say so. PET-MAD ran with D3 dispersion. The slab is Mo48Si24, with its lowest 32 atoms held, in a cell of 1.35 nm² by 25 Å, with a dipole correction. Its k-mesh is 2×2 shifted for structures and 3×3 shifted for energies, which are extrapolated from a Gaussian smearing of 0.2 eV. Each energy had a search for lower electronic states. rev-vdW-DF2's also tested for a magnet, and the other methods have spin only where it found one. In a bond or a structure the slab's atoms are marked (s) and the layer's (l), and z is from the slab's highest atom under the layer alone. Atoms count as bonded within 1.22 times the sum of their covalent radii plus 0.1 Å, and hollows of different stacking aren't told apart. Wavenumbers are with the slab held still, so by the reduced mass the stretch of a bond to one of its atoms is too low, by up to about half where that atom is much the lighter. The layer is held still too, so the stretch of a heavy atom's bond to one of its light atoms can be several times too low. The layer's copies are spectators, and whatever the equation names is added to them. Every structure has that same count, which stay whole on the slab but are arranged anew, and its energy is taken against the layer alone, as its own search arranged it, which needn't be the lowest way. What is added can squeeze the spectators into the rest of a small cell, which can cost more than on a wide face at this coverage. Only a metal atom that is added, bare or in a complex, may bond to spectators, and not if one of its ligands is their like. Any other bond to one counts as another species, and so as another step. Whether such a layer would form, or last at a process's temperature, isn't tested here.", "the_layer_alone_in_rev-vdW-DF2": {"copies_by_their_bonds": {"O to 2 Mo and 1 Si": 13, "O to 1 Mo and 1 Si": 5, "O to 3 Mo and 1 Si": 3, "O to 2 Si": 1, "O to 2 Mo and 2 Si": 1, "O to 1 Mo and 2 Si": 1}, "copies_under_a_slab_atom": 3, "it_rebuilds_the_face": "It moves atoms of the slab by up to about 1.4 Å."}, "known_errors": ["Against 9 binding energies of H, O and small molecules on Ru, Rh and Ir, derived from measurements, the mean absolute error was 0.33 eV (29% of the mean size) in rev-vdW-DF2, 0.49 (43%) in r²SCAN+rVV10, 0.33 (29%) in optB88-vdW and 0.29 (25%) in RPBE. In rev-vdW-DF2, all of them were too strong. RPBE's error is mostly that of NH₃ and two alkanes, which it binds too weakly or not at all. In rev-vdW-DF2, 7 differences between them of over 0.2 eV (0.61 on average) were 25% off, and 100% had the right sign. So rev-vdW-DF2 missed our pass mark (0.2 eV and 25%, with differences under 50% off and 85% right in sign). Trends between faces are barely tested. No measured case had a halogen, a precursor or a large ligand, or was on Mo or a compound.", "That check is of clean faces. Among spectators only two values were checked, water's binding among O on Ru and CO's barrier to burning among O on Rh (with 0.44 of a layer, against the measured 0.5), and the mean absolute error was 0.18 eV (20% of the mean size) in rev-vdW-DF2, 0.33 (37%) in r²SCAN+rVV10, 0.18 (21%) in optB88-vdW and 0.27 (30%) in RPBE. These are too few for a pass.", "A lower arrangement may exist. A fragment that is no step's reactant has seldom had such a start.", "Of 161 random states and tops on covered faces, a search twice as long from another seed found one lower by over 0.1 eV for 29 (18%), by 1.12 eV at most, and only a higher one for 25. It found one for 1 of the 2 that had none.", "In 14 random cases with no spin in the narrower cells, VASP's r²SCAN+rVV10 gave the saddles' heights over their two ends within 0.008 eV of this program's on average (1.0% of their mean size), and 0.04 eV at worst."], "search": "The learned potential PET-MAD relaxed 120 starts, and then 128 changes to the lowest. Some were set aside, as it bonded to a spectator (48 starts); two spectators came within bonding distance (31 starts); one of the slab's atoms left its site (18 starts); a spectator rose out of contact with the slab (1 start). Another learned potential relaxed the lowest again. DFT relaxed 3 of the proposed structures.", "reaction": "SiH4(g) → SiH3* + 0.5 H2(g)", "its_energy_eV": {"covered": {"rev-vdW-DF2": -1.73, "r²SCAN+rVV10": -1.77, "optB88-vdW": -1.78, "RPBE": -1.39, "range": "0.39 eV, 23% of their mean size (0.05 eV without RPBE)", "signs": "agree"}, "clean": {"rev-vdW-DF2": -1.18, "r²SCAN+rVV10": -1.31, "optB88-vdW": -0.98, "RPBE": -0.67}}, "rise_from_the_clean_face_eV": {"rev-vdW-DF2": -0.56, "r²SCAN+rVV10": -0.46, "optB88-vdW": -0.8, "RPBE": -0.72, "range": "0.34 eV, 54% of their mean size (0.34 eV without RPBE)", "signs": "agree"}, "in_rev-vdW-DF2": {"bonded": "Si to 1 Si", "bonded_on_the_clean_face": "Si to 2 Mo and 2 Si; H to 1 Mo (×2)", "bonds_to_the_slab_Å": {"Si1–Si(s)": [2.33]}, "own_bonds_Å": {"Si1–H2": 1.49, "Si1–H3": 1.49, "Si1–H4": 1.49}, "bader_charge_e": 0.44, "bader_charges_e": {"Si1": 2.35, "H2": -0.64, "H3": -0.63, "H4": -0.64}, "work_function_eV": {"the_layer_alone": 5.63, "with_it": 5.5}, "wavenumbers_cm-1": "70 98 196 308 507 530 846 904 927 2159 2169 2181", "moment_of_the_cell_μB": {"the_layer_alone": 0.77, "with_it": 0}, "to_the_nearest_spectators_Å": ["Si1–O(l) 2.92", "Si1–O(l) 3.24", "Si1–O(l) 3.41"], "structure_Å": "Si1 0.00 0.00 2.75; H2 0.77 1.25 3.01; H3 -1.47 0.26 2.77; H4 0.35 -1.02 3.78; Si(s) 0.58 -0.84 0.65; O(l) -0.37 1.78 0.46; O(l) 0.75 -2.50 0.82; O(l) -0.56 -0.58 -0.57"}, "notes_on_the_results": {"doubts": ["SiH3*, with the layer, moves an atom of the slab by about 1.65 Å, so it doesn't simply lie on the face as that was cut."]}, "run_times": ["a search for a fragment's layers with the learned potential PET-MAD (104 atoms): 3,660 s on 16 vCPUs (AMD EPYC).", "anneals by molecular dynamics, and relaxations with a learned potential, and not DFT (96 atoms): 106 s on one shared H100.", "relaxations with a learned potential, and not DFT, 2 runs (96 to 100 atoms): 2 to 4 s each on one shared H100.", "rev-vdW-DF2 relaxation of a slab in our DFT code, 7 runs (96 to 100 atoms): 76 to 221 s each on 16 vCPUs (AMD EPYC, Intel Xeon).", "rev-vdW-DF2 single point on a slab in our DFT code, with a search for lower electronic states, 6 runs (96 to 100 atoms): 30 to 1,326 s each on 16 vCPUs (AMD EPYC, Intel Xeon).", "a search for a fragment's poses with the learned potential PET-MAD (76 atoms): 140 s on 16 vCPUs (AMD EPYC).", "a search for a fragment's poses among spectators with the learned potential PET-MAD (100 atoms): 1,715 s on 16 vCPUs (Intel Xeon).", "r²SCAN+rVV10 single point on a slab in our DFT code, with a search for lower electronic states, 3 runs (96 to 100 atoms): 173 to 821 s each on 16 vCPUs (AMD EPYC, Intel Xeon).", "optB88-vdW single point on a slab in our DFT code, with a search for lower electronic states, 3 runs (96 to 100 atoms): 61 to 430 s each on 16 vCPUs (AMD EPYC, Intel Xeon).", "RPBE single point on a slab in our DFT code, with a search for lower electronic states, 3 runs (96 to 100 atoms): 44 to 242 s each on 16 vCPUs (AMD EPYC, Intel Xeon).", "rev-vdW-DF2 force constants of an adsorbate by finite differences in our DFT code (100 atoms): 555 s on 16 vCPUs (Intel Xeon)."]}